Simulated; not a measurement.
{"formula": "YZrCu4", "space_group": "Pmmm", "property": "Bader charges", "method": {"name": "r²SCAN, with Bader's analysis of the density", "program": "our DFT code", "known_error": "In our tests on over 100 crystals, our DFT code's and VASP's mean charges of an element differed by 0.01 e in the median, and by about 0.3 e at most, in perchlorates, where our DFT code's match a calculation with all the electrons."}, "notes": ["A Bader charge is not an oxidation state: in a salt it's usually smaller, and in an alloy it also counts how the atoms share the space.", "Our own script averages the atoms' charges, and gives any maximum of the density on a bond between two like atoms of a non-metal or metalloid to those atoms.", "Electrons between the atoms, as in an electride, count as an atom's unless the density has a maximum there."], "values": {"mean_charges_e": {"Y": 1.6, "Zr": 1.52, "Cu": -0.78}, "mean_basin_volumes_Å3": {"Y": 14.9, "Zr": 15.1, "Cu": 17.3}}, "structure": {"cell": {"a": 3.207, "b": 4.224, "c": 7.325}, "sites": [["Y", "1a", 0, 0, 0], ["Zr", "1g", 0, 0.5, 0.5], ["Cu", "2s", 0.5, 0, 0.3385], ["Cu", "2t", 0.5, 0.5, 0.1732]], "relaxed_in": "r²SCAN", "starting_structure": "a calculated one from the Alexandria database"}, "ground_state": {"method": "r²SCAN", "program": "our DFT code", "energy_above_hull_meV_per_atom": 66, "magnetic_order": "none"}, "run_times": {"this_property": ["Our DFT code, r²SCAN single point with Bader charges (6 atoms, 880 k-points): 26 s on 4 vCPUs (AMD EPYC)."]}}